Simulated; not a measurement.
{"formula": "Cu3Sn(PO4)4", "space_group": "Pm", "property": "altermagnetism and spin splitting", "method": {"name": "r²SCAN", "program": "dft", "known_error": "Its classing of a given order agreed with a second analysis for all 137 antiferromagnets in our tests, so it is as sure as the calculated order and structure."}, "notes": ["In the calculated order, spins are parallel out to 5.03 Å, and opposed in all of the Cu2–Cu2 pairs at 5.99 Å and in all at 7.82 Å. An element's sites are numbered as they come in the structure. The real crystal's pattern can be another.", "The values leave out spin–orbit coupling.", "The remaining notes are on the crystal's structure and ground state.", "r²SCAN can choose the wrong magnetic order, or give one to a crystal that really has none."], "caution": "The crystal's structure or ground state is in some doubt; see the notes after the results.", "values": {"is_altermagnet": false, "largest_spin_moment_within_a_sphere_μB": 0.63}, "structure": {"cell": {"a": 5.027, "b": 5.987, "c": 9.917, "beta": 92.35}, "sites": [["Cu", "1a", 0, 0, 0], ["Cu", "1a", 0.243, 0, 0.4977], ["Cu", "1b", 0.5023, 0.5, 0.8861], ["Sn", "1b", 0.8362, 0.5, 0.403], ["P", "1a", 0.4342, 0, 0.8051], ["P", "1a", 0.8019, 0, 0.2883], ["P", "1b", 0.2995, 0.5, 0.59], ["P", "1b", 0.961, 0.5, 0.0789], ["O", "1a", 0.0993, 0, 0.3221], ["O", "1a", 0.1347, 0, 0.8309], ["O", "1a", 0.4632, 0, 0.6527], ["O", "1a", 0.76, 0, 0.1345], ["O", "1b", 0.031, 0.5, 0.2321], ["O", "1b", 0.2631, 0.5, 0.7407], ["O", "1b", 0.5934, 0.5, 0.5608], ["O", "1b", 0.6564, 0.5, 0.0583], ["O", "2c", 0.0946, 0.299, 0.0132], ["O", "2c", 0.1354, 0.3084, 0.5175], ["O", "2c", 0.5842, 0.2, 0.8712], ["O", "2c", 0.6602, 0.2052, 0.3507]], "relaxed_in": "r²SCAN", "starting_structure": "a calculated one from the Materials Project"}, "ground_state": {"method": "r²SCAN", "program": "dft", "energy_above_hull_meV_per_atom": 80, "magnetic_order": "antiferromagnetic"}, "notes_on_the_results": {"notes": ["It isn't an altermagnet, since a translation takes one spin's atoms to the other's, which makes the two spins' bands the same at every k-point. None of the orders that were searched is one.", "The remaining notes are on the crystal's structure and ground state.", "Without a U, the gap in r²SCAN of a compound with moments on an open d shell can be several times too narrow."]}}